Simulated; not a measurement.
{"material": "amorphous Zn₅₀Sn₂₉Ga₂₁ oxide", "family": "amorphous oxide semiconductors", "design": {"base": "Zn", "second": "Ga", "second_percent": 21, "third": "Sn", "third_percent": 29, "fourth": null, "fourth_percent": 0}, "nominal_atomic_percent": {"Ga": 8.77, "O": 58.25, "Sn": 12.11, "Zn": 20.88}, "method": "One cell of this glass, which learned potentials quenched from the melt and DFT then relaxed. One cell's values scatter about the glass's. Springs kept the hot anions from pairing. So fast a quench leaves more disorder than a real glass has, and the composition may really crystallise or unmix. VASP then calculated the cells in r²SCAN+rVV10 at one k-point, without spin. A cell counts as relaxed if no force is over 0.15 eV/Å. A learned potential proposes how the ions follow a strain or a field, and directions in which it slides are pinned. That can leave one cell's modulus a fifth too high. The moduli are Voigt's averages, an upper bound. Neighbours are counted within 1.32 times the cation's usual distance to its three nearest anions, and their means are over the cations. The mean bond length averages each kind of bond's median. The formation energy is from the elements' crystals and molecules, whose runs had their own cutoff and k-meshes, with no correction. The electrons' responses are plain r²SCAN's. The spectrum is of independent electrons on a finer mesh, with the empty bands raised by HSE06's shift. Tauc's line is fitted where α is 30,000 to 200,000 per cm, and no gap is given where it ends well below the cells' lowest transitions. The index is at 633 nm, from ε∞ in a finite field, with that spectrum's dispersion.", "check_against_measurements": {"summary": "Against measurements on dense films and bulk glasses of oxides and oxynitrides, this method's mean error, and its root-mean-square error in a change, were: density 1% low and 5% (45 cases); Young's modulus 18% low and 21% (29 cases); index 1% high and 3% (34 cases); dielectric constant κ 3% low and 37% (76 cases); Tauc gap 13% low and 23% (31 cases, and 1 with no value). Over amorphous materials of all sorts, they were 1% high and 2% for 50 bond lengths, and 1% high and 13% for 53 coordination numbers. No formation energy or thermal conductivity was compared.", "properties": {"density": {"bar": "met", "least_change_taken_as_resolved": "12%"}, "Young's modulus": {"bar": "missed, with an error in a change of 21% (23% among films), against a bar of 11% and 64% for predicting no change", "least_change_taken_as_resolved": "26%"}, "refractive index": {"bar": "missed, with an error in a change of 4.1% among films, against a bar of 3.5% and 19% for predicting no change", "least_change_taken_as_resolved": "7%"}, "dielectric constant κ": {"bar": "missed, with an error in a change of 37% (45% among films), against a bar of 15% and 90% for predicting no change", "least_change_taken_as_resolved": "57%"}, "mean bond length": {"bar": "missed, with an error in a change of 2.7% among films, against a bar of 2% and 22% for predicting no change", "least_change_taken_as_resolved": "4%"}, "mean coordination number": {"bar": "missed, with an error in a change of 13% (15% among films), against a bar of 10% and 69% for predicting no change", "least_change_taken_as_resolved": "17%"}}}, "atoms_in_the_cell": {"Ga": 8, "O": 56, "Sn": 12, "Zn": 20}, "density_g_per_cm3": 6.038, "youngs_modulus_gpa": 111.683, "mean_coordination": 4.825, "mean_bond_length_angstrom": 2.002, "formation_energy_ev_per_atom": -1.748, "bulk_modulus_gpa": 106.564, "shear_modulus_gpa": 42.134, "failures": [], "structure_from_the_learned_potential": {"cubic_cell_side_angstrom": 10.586, "positions_angstrom": {"Ga": [[6.592, 4.331, 8.302], [0.82, 7.004, 4.544], [4.837, 4.563, 0.279], [7.88, 5.273, 0.405], [8.234, 8.037, 1.542], [5.002, 7.539, 0.453], [8.456, 2.267, 0.16], [0.085, 4.031, 5.612]], "O": [[9.56, 2.773, 4.716], [4.208, 8.931, 10.019], [3.501, 1.648, 3.53], [6.111, 10.281, 6.121], [3.796, 9.834, 5.676], [4.374, 3.508, 1.697], [5.605, 5.105, 6.762], [9.296, 9.502, 1.412], [0.663, 0.218, 9.474], [8.764, 6.87, 0.223], [4.529, 2.352, 6.189], [3.86, 6.082, 10.372], [7.236, 4.807, 4.247], [8.084, 3.83, 9.784], [9.421, 5.958, 7.992], [8.038, 9.938, 4.148], [5.166, 0.486, 8.614], [4.223, 7.326, 2.105], [9.037, 0.382, 7.169], [0.623, 5.195, 10.206], [7.283, 3.194, 6.978], [2.189, 10.436, 1.035], [1.555, 7.577, 8.877], [1.808, 5.222, 2.419], [1.443, 2.731, 2.138], [0.478, 8.292, 5.954], [2.497, 2.614, 8.376], [7.538, 7.311, 3.07], [4.402, 4.654, 4.323], [5.016, 10.001, 3.317], [6.276, 2.116, 4.104], [1.059, 0.909, 5.993], [6.56, 8.586, 0.712], [6.214, 5.501, 1.191], [2.009, 9.496, 3.794], [1.333, 8.077, 0.788], [10.197, 5.708, 5.114], [7.874, 2.076, 1.924], [4.256, 7.513, 7.422], [7.938, 0.681, 9.976], [1.734, 3.44, 4.912], [2.626, 6.989, 4.679], [9.505, 8.479, 8.776], [8.013, 7.733, 6.29], [2.733, 5.296, 6.99], [2.672, 9.905, 7.878], [10.275, 2.588, 0.103], [0.032, 0.618, 2.753], [6.662, 8.961, 8.48], [10.454, 3.217, 7.299], [5.28, 0.877, 0.874], [10.47, 7.622, 3.13], [5.325, 7.325, 4.618], [5.291, 3.572, 9.4], [6.757, 5.974, 9.192], [9.078, 4.614, 1.829]], "Sn": [[1.837, 9.719, 5.887], [2.973, 3.63, 3.208], [0.376, 4.207, 1.299], [4.741, 9.422, 7.524], [7.93, 7.32, 8.359], [5.996, 3.658, 5.425], [8.014, 9.716, 6.099], [4.125, 6.24, 5.844], [2.143, 9.346, 9.784], [0.611, 9.288, 2.328], [6.167, 10.258, 10.152], [4.85, 0.806, 4.838]], "Zn": [[2.541, 6.648, 1.417], [0.715, 1.676, 4.207], [0.027, 7.095, 10.185], [8.669, 0.414, 2.672], [5.834, 6.006, 3.139], [1.087, 1.452, 7.927], [10.095, 4.325, 8.838], [6.444, 8.783, 3.757], [8.389, 3.5, 3.317], [2.818, 3.389, 6.645], [3.036, 6.323, 8.596], [0.886, 1.266, 0.826], [4.251, 2.105, 8.649], [8.867, 2.205, 6.59], [9.395, 10.344, 9.081], [3.728, 8.402, 3.707], [3.779, 0.326, 2.003], [5.86, 2.207, 2.14], [8.368, 6.443, 4.686], [0.128, 7.329, 7.539]]}}, "structure_relaxed_by_dft": {"cubic_cell_side_angstrom": 10.48, "positions_angstrom": {"Ga": [[6.474, 4.268, 8.277], [0.901, 6.615, 4.027], [4.737, 4.508, 0.319], [7.74, 5.292, 0.406], [8.201, 8.014, 1.637], [4.996, 7.397, 0.549], [8.317, 2.241, 0.117], [0.083, 3.969, 5.599]], "O": [[9.439, 2.732, 4.692], [4.168, 8.805, 10.035], [3.505, 1.6, 3.504], [6.282, 9.979, 5.893], [3.82, 9.69, 5.53], [4.423, 3.56, 1.827], [5.475, 5.069, 6.761], [9.24, 9.493, 1.292], [0.653, 0.167, 9.363], [8.685, 6.844, 0.275], [4.482, 2.296, 6.119], [3.711, 5.976, 10.303], [7.102, 4.791, 4.227], [7.914, 3.819, 9.713], [9.31, 5.817, 7.923], [8.249, 9.858, 4.083], [5.15, 0.442, 8.438], [4.052, 7.177, 2.144], [9.003, 0.427, 7.215], [0.707, 5.236, 10.182], [7.19, 3.197, 6.926], [2.198, 10.36, 0.938], [1.466, 7.475, 8.598], [1.608, 5.35, 2.695], [1.659, 2.902, 1.8], [10.476, 8.559, 5.908], [2.397, 2.46, 8.413], [7.445, 7.294, 3.148], [4.247, 4.673, 4.356], [5.138, 9.955, 3.21], [6.272, 2.145, 4.077], [1.13, 0.737, 5.879], [6.499, 8.534, 0.817], [6.064, 5.611, 1.177], [2.05, 9.418, 3.628], [1.303, 8.014, 0.653], [10.16, 5.691, 5.101], [7.769, 2.069, 1.885], [4.2, 7.406, 7.437], [7.78, 0.654, 9.888], [1.688, 3.321, 4.852], [2.302, 7.257, 5.09], [9.365, 8.371, 8.591], [7.858, 7.594, 6.191], [2.597, 5.143, 6.931], [2.702, 9.74, 7.709], [10.133, 2.666, 0.038], [0.13, 0.778, 2.594], [6.536, 8.782, 8.476], [10.376, 3.137, 7.255], [5.097, 0.975, 0.719], [10.335, 7.647, 2.978], [5.144, 7.275, 4.625], [5.164, 3.499, 9.356], [6.629, 5.929, 9.151], [8.914, 4.618, 1.892]], "Sn": [[1.839, 9.375, 5.746], [2.955, 3.541, 3.235], [0.288, 4.237, 1.33], [4.849, 9.276, 7.311], [7.799, 7.209, 8.231], [5.888, 3.655, 5.411], [8.58, 9.476, 5.972], [3.977, 6.194, 5.862], [2.162, 9.203, 9.582], [0.663, 9.309, 2.164], [6.025, 10.094, 10.061], [4.912, 0.771, 4.8]], "Zn": [[2.411, 6.534, 1.284], [0.681, 1.558, 4.232], [10.435, 7.095, 9.924], [8.655, 0.478, 2.592], [5.74, 6.016, 3.16], [1.016, 1.297, 7.748], [10.081, 4.23, 8.815], [6.488, 8.771, 4.09], [8.206, 3.414, 3.337], [2.795, 3.226, 6.678], [2.906, 6.165, 8.549], [1.018, 1.381, 0.579], [4.13, 1.949, 8.805], [8.718, 2.17, 6.565], [9.259, 10.18, 9.128], [3.784, 8.417, 3.621], [3.736, 0.298, 1.986], [5.784, 2.122, 2.113], [8.293, 6.337, 4.669], [0.102, 7.11, 7.197]]}}, "run_times": ["melt and quench on the learned potential PET-MAD-S 1.6 (with VASP's single points, to correct its pressure), 6 runs (96 to 103 atoms): 2,341 to 4,306 s each on 16 vCPUs (AMD EPYC, Intel Xeon).", "r²SCAN+rVV10 relaxation in VASP, 6 runs (96 to 103 atoms): 781 to 2,627 s each on 16 vCPUs (AMD EPYC, Intel Xeon).", "r²SCAN response to a field in VASP, 4 runs (96 to 103 atoms): 1,500 to 3,893 s each on 16 vCPUs (AMD EPYC, Intel Xeon).", "r²SCAN+rVV10 force constants in VASP, 4 runs (96 to 103 atoms): 1,283 to 1,990 s each on 16 vCPUs (AMD EPYC, Intel Xeon).", "r²SCAN+rVV10 elastic constants in VASP, 6 runs (96 to 103 atoms): 2,794 to 3,424 s each on 16 vCPUs (AMD EPYC, Intel Xeon).", "HSE06 levels in VASP, 4 runs (96 to 103 atoms): 281 to 366 s each on 16 vCPUs (AMD EPYC, Intel Xeon).", "r²SCAN optical spectrum in VASP, 4 runs (96 to 103 atoms): 1,372 to 2,503 s each on 16 vCPUs (AMD EPYC, Intel Xeon).", "r²SCAN response to a field in VASP (again, by damped steps, as the Born charges had missed their sum rule) (103 atoms): 6,130 s on 16 vCPUs (AMD EPYC)."]}